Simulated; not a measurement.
{"material": "Au(111) on WC-ended W₂C(110) (ζ-Fe₂N structure)", "family": "metal films on conducting carbides and nitrides", "design": {"metal": "Au(111)", "substrate": "W2C(110):WC"}, "interface": "Au(111) on WC-ended W₂C(110) (ζ-Fe₂N structure)", "metal_structure": "fcc", "model": "A clean film on a clean face, at 0 K. It is strained to a common cell with at least six of its atoms to a layer, and never to a smaller one or a multiple of that, even where the two lattices match, so it usually meets the face at many different sites. The work of adhesion is the work to part them, or twice the metal's surface energy if that is less. The contact angle follows from it by the Young–Dupré equation.", "method": "r²SCAN+rVV10 with PAW at 450 eV, in the DFT code. The learned potential PET-MAD searched for the face's reconstruction and the film's placing, and DFT relaxed the lowest that it found, with the ceramic's lower half held and the film's outer layers rigid. There is no dipole correction. Each material's crystal and surface energy, and an insulator's band edges, were calculated once beforehand, and aren't among this design's timed runs.", "check_against_measurements": {"summary": "The work of adhesion was compared with published wetting, mostly read at second hand (Samsonov 1980, Xiao 1996, Nicholas 1998, Frage 2002, and others). Nearly all is of liquid drops, whose works were divided by 0.78, the median ratio of the liquids' measured tensions to the calculated surface energies. Only six pairs on these crystals were scored, too few for a verdict. Changes between Ag, Cu, Co and Ni on TiN were 0.89 J/m² off, against 1.68 for predicting none. The one change of substrate was 2.7 J/m² off, against a single doubtful angle for Co on ZrN, so the least change is supported only for a change of metal. On TiN and TiC, Ag, Cu, Co and Sn came out 0.5 to 1.2 J/m² too high. Pairs that reacted in the laboratory or were disputed were left out, though some are allowed here, such as Co on TiC. The angle was not scored, and the height is unchecked. Those six are all on the rock salt structure. Two that were found later, Cu on Mo₂C and Ag on Ti₂SnC, were missed by 0.1 and 0.2 J/m². The second was calculated to wet fully, so its value is just twice silver's surface energy. The other structures are unchecked, as are films of Sb, Bi and compounds.", "properties": {"work of adhesion": {"bar": "missed, with an error in a change of 1.30 J/m² where at most 0.45 was allowed, on 4 independent changes where 8 were needed", "least_change_taken_as_resolved": "1.5 J/m²"}}}, "warnings": ["This face's ending names its highest atoms, or an ionic crystal's highest cation, which needn't make up its whole outer plane."], "caution": "Some of these results are doubtful; see the notes after them.", "work_of_adhesion_J_per_m2": 2.45, "work_to_part_J_per_m2": 2.77, "work_to_part_before_sides_relax_J_per_m2": 3.72, "work_to_part_by_PET_MAD_J_per_m2": 2.07, "given_back_as_sides_relax_J_per_m2": {"film": 0.8, "ceramic": 0.15}, "contact_angle_degrees": 0, "metal_surface_energy_J_per_m2": 1.22, "ceramic_surface_energy_mean_of_both_faces_J_per_m2": 3.34, "first_layer_above_highest_ceramic_atom_angstrom": 1.73, "first_layer_to_nearest_ceramic_atom": {"Au–W": {"least_angstrom": 2.65, "mean_angstrom": 2.81, "film_atoms": 11, "film_atoms_near_the_least": 10, "near_means_within_angstrom": 0.35}, "Au–C": {"least_angstrom": 2.24, "mean_angstrom": 2.68, "film_atoms": 11, "film_atoms_near_the_least": 6, "near_means_within_angstrom": 0.35}}, "in_the_top_angstrom_of_a_cell_of_the_bare_face": "2 C and 2 W", "area_angstrom2": 79.8, "film_principal_strains": [0.0249, -0.0279], "angle_as_laid_between_film_shortest_in_plane_bond_and_face_shortest_repeat_degrees": 13.8, "k_mesh": [3, 3, 1], "crystals": ["W₂C is indexed in Pbcn, with a = 4.710 Å, b = 6.064 Å, c = 5.195 Å, as DFT relaxed it. It started from the Materials Project's entry mp-2034, which PET-MAD relaxed first."], "structure_relaxed_by_PET_MAD": {"cell_angstrom": [[-7.679, 0.0, 0.0], [0.0, -10.39, 0.0], [0.0, 0.0, 30.668]], "elements": ["W", "W", "W", "W", "C", "C", "C", "C", "C", "C", "C", "C", "W", "W", "W", "W", "W", "W", "W", "W", "W", "W", "W", "W", "W", "W", "W", "W", "C", "C", "C", "C", "C", "C", "C", "C", "W", "W", "W", "W", "W", "W", "W", "W", "W", "W", "W", "W", "W", "W", "W", "W", "C", "C", "C", "C", "C", "C", "C", "C", "W", "W", "W", "W", "W", "W", "W", "W", "W", "W", "W", "W", "Au", "Au", "Au", "Au", "Au", "Au", "Au", "Au", "Au", "Au", "Au", "Au", "Au", "Au", "Au", "Au", "Au", "Au", "Au", "Au", "Au", "Au", "Au", "Au", "Au", "Au", "Au", "Au", "Au", "Au", "Au", "Au", "Au", "Au", "Au", "Au", "Au", "Au", "Au", "Au", "Au", "Au", "Au", "Au"], "positions_angstrom": [[-4.642, -3.177, 5.8], [-4.642, -8.372, 5.8], [-0.802, -4.616, 5.801], [-0.802, -9.812, 5.801], [-6.541, -3.981, 5.5], [-6.541, -9.176, 5.5], [-2.702, -3.813, 5.501], [-2.702, -9.008, 5.501], [-4.028, -1.305, 6.342], [-4.028, -6.5, 6.342], [-0.188, -1.293, 6.342], [-0.188, -6.488, 6.342], [-5.946, -0.465, 6.638], [-5.946, -5.66, 6.638], [-2.106, -2.133, 6.638], [-2.106, -7.328, 6.638], [-3.294, -4.827, 7.41], [-3.294, -10.022, 7.41], [-7.132, -2.967, 7.411], [-7.132, -8.162, 7.411], [-4.407, -2.178, 8.35], [-4.407, -7.373, 8.35], [-0.568, -0.42, 8.35], [-0.568, -5.616, 8.35], [-5.637, -4.79, 9.237], [-5.637, -9.985, 9.237], [-1.797, -3.002, 9.237], [-1.797, -8.198, 9.237], [-3.704, -3.923, 9.292], [-3.704, -9.118, 9.292], [-7.544, -3.87, 9.292], [-7.544, -9.065, 9.292], [-1.036, -1.299, 10.202], [-1.036, -6.494, 10.202], [-4.876, -1.299, 10.202], [-4.876, -6.494, 10.202], [-2.965, -0.422, 10.249], [-2.965, -5.617, 10.249], [-6.804, -2.176, 10.249], [-6.804, -7.371, 10.249], [-0.286, -4.782, 11.193], [-0.293, -9.969, 11.183], [-4.129, -3.017, 11.179], [-4.135, -8.207, 11.187], [-1.547, -2.18, 12.062], [-1.568, -7.368, 12.066], [-5.394, -0.413, 12.051], [-5.392, -5.622, 12.062], [-2.706, -4.856, 12.996], [-2.73, -10.033, 12.978], [-6.545, -2.969, 12.984], [-6.559, -8.131, 13.014], [-0.776, -3.918, 13.005], [-0.793, -9.091, 12.994], [-4.612, -3.89, 12.994], [-4.632, -9.072, 13.003], [-4.393, -1.154, 15.655], [-4.364, -6.358, 15.775], [-0.543, -1.392, 15.691], [-0.548, -6.689, 15.779], [-7.658, -0.433, 13.921], [-7.641, -5.641, 13.995], [-3.788, -2.136, 13.907], [-3.777, -7.34, 13.939], [-5.199, -4.739, 14.766], [-5.25, -9.879, 14.79], [-1.369, -3.078, 14.777], [-1.36, -8.335, 14.811], [-6.225, -2.114, 15.553], [-6.191, -7.352, 15.646], [-2.336, -0.431, 15.621], [-2.343, -5.644, 15.653], [-8.928, -2.118, 17.894], [-13.832, -1.755, 18.194], [-11.31, -0.459, 18.118], [-9.769, -4.881, 18.203], [-7.294, -4.369, 16.664], [-11.318, -3.224, 16.582], [-11.233, -8.429, 16.609], [-7.685, -6.899, 18.008], [-12.524, -5.921, 17.935], [-8.868, -9.425, 17.766], [-13.786, -9.352, 17.536], [-10.723, -2.047, 20.32], [-7.954, -1.01, 20.335], [-12.86, -0.081, 20.4], [-11.46, -4.86, 20.378], [-8.558, -3.825, 20.417], [-13.485, -3.008, 20.505], [-12.143, -7.676, 20.22], [-9.35, -6.725, 20.352], [-14.212, -5.775, 20.266], [-10.068, -9.518, 20.363], [-7.26, -8.625, 20.231], [-12.37, -1.709, 22.801], [-9.578, -0.765, 22.801], [-6.785, 0.18, 22.801], [-13.068, -4.543, 22.801], [-10.276, -3.599, 22.801], [-7.483, -2.654, 22.801], [-13.766, -7.377, 22.801], [-10.974, -6.432, 22.801], [-8.182, -5.488, 22.801], [-11.672, -9.266, 22.801], [-8.88, -8.321, 22.801], [-9.112, -2.339, 25.168], [-13.999, -1.395, 25.168], [-11.206, -0.45, 25.168], [-9.81, -5.173, 25.168], [-7.018, -4.228, 25.168], [-11.904, -3.284, 25.168], [-10.508, -8.007, 25.168], [-7.716, -7.062, 25.168], [-12.603, -6.117, 25.168], [-8.414, -9.896, 25.168], [-13.301, -8.951, 25.168]]}, "structure_relaxed_by_DFT": {"cell_angstrom": [[-7.679, 0.0, 0.0], [0.0, -10.39, 0.0], [0.0, 0.0, 30.668]], "elements": ["W", "W", "W", "W", "C", "C", "C", "C", "C", "C", "C", "C", "W", "W", "W", "W", "W", "W", "W", "W", "W", "W", "W", "W", "W", "W", "W", "W", "C", "C", "C", "C", "C", "C", "C", "C", "W", "W", "W", "W", "W", "W", "W", "W", "W", "W", "W", "W", "W", "W", "W", "W", "C", "C", "C", "C", "C", "C", "C", "C", "W", "W", "W", "W", "W", "W", "W", "W", "W", "W", "W", "W", "Au", "Au", "Au", "Au", "Au", "Au", "Au", "Au", "Au", "Au", "Au", "Au", "Au", "Au", "Au", "Au", "Au", "Au", "Au", "Au", "Au", "Au", "Au", "Au", "Au", "Au", "Au", "Au", "Au", "Au", "Au", "Au", "Au", "Au", "Au", "Au", "Au", "Au", "Au", "Au", "Au", "Au", "Au", "Au"], "positions_angstrom": [[-4.642, -3.177, 5.8], [-4.642, -8.372, 5.8], [-0.802, -4.616, 5.801], [-0.802, -9.812, 5.801], [-6.541, -3.981, 5.5], [-6.541, -9.176, 5.5], [-2.702, -3.813, 5.501], [-2.702, -9.008, 5.501], [-4.028, -1.305, 6.342], [-4.028, -6.5, 6.342], [-0.188, -1.293, 6.342], [-0.188, -6.488, 6.342], [-5.946, -0.465, 6.638], [-5.946, -5.66, 6.638], [-2.106, -2.133, 6.638], [-2.106, -7.328, 6.638], [-3.294, -4.827, 7.41], [-3.294, -10.022, 7.41], [-7.132, -2.967, 7.411], [-7.132, -8.162, 7.411], [-4.407, -2.178, 8.35], [-4.407, -7.373, 8.35], [-0.568, -0.42, 8.35], [-0.568, -5.616, 8.35], [-5.637, -4.79, 9.237], [-5.637, -9.985, 9.237], [-1.797, -3.002, 9.237], [-1.797, -8.198, 9.237], [-3.704, -3.923, 9.292], [-3.704, -9.118, 9.292], [-7.544, -3.87, 9.292], [-7.544, -9.065, 9.292], [-1.036, -1.299, 10.202], [-1.036, -6.494, 10.202], [-4.876, -1.299, 10.202], [-4.876, -6.494, 10.202], [-2.965, -0.422, 10.249], [-2.965, -5.617, 10.249], [-6.804, -2.176, 10.249], [-6.804, -7.371, 10.249], [-0.292, -4.777, 11.161], [-0.301, -9.965, 11.155], [-4.137, -3.021, 11.158], [-4.141, -8.212, 11.163], [-1.558, -2.153, 12.073], [-1.569, -7.348, 12.075], [-5.402, -0.445, 12.071], [-5.401, -5.648, 12.079], [-2.71, -4.821, 12.987], [-2.726, -10.016, 12.966], [-6.548, -2.98, 12.972], [-6.561, -8.171, 13.006], [-0.795, -3.908, 12.98], [-0.812, -9.089, 12.984], [-4.634, -3.892, 12.986], [-4.644, -9.085, 12.994], [-4.352, -1.207, 15.714], [-4.36, -6.402, 15.779], [-0.521, -1.352, 15.718], [-0.542, -6.616, 15.754], [-7.667, -0.469, 13.855], [-7.669, -5.681, 13.897], [-3.807, -2.093, 13.831], [-3.803, -7.306, 13.852], [-5.166, -4.763, 14.772], [-5.167, -9.911, 14.805], [-1.308, -3.028, 14.76], [-1.322, -8.296, 14.812], [-6.211, -2.122, 15.502], [-6.199, -7.352, 15.576], [-2.318, -0.408, 15.545], [-2.355, -5.63, 15.553], [-8.967, -2.11, 17.792], [-13.932, -1.61, 18.107], [-11.361, -0.45, 17.978], [-9.788, -4.866, 18.105], [-7.26, -4.338, 16.627], [-11.292, -3.204, 16.506], [-11.232, -8.375, 16.551], [-7.713, -6.818, 17.921], [-12.594, -5.697, 17.839], [-8.879, -9.32, 17.65], [-13.784, -9.261, 17.51], [-10.735, -2.08, 20.153], [-7.977, -0.994, 20.223], [-12.852, -0.067, 20.27], [-11.46, -4.878, 20.263], [-8.51, -3.803, 20.245], [-13.474, -3.013, 20.301], [-12.141, -7.684, 19.937], [-9.382, -6.742, 20.196], [-14.212, -5.796, 20.19], [-10.083, -9.529, 20.196], [-7.274, -8.615, 20.11], [-12.376, -1.711, 22.577], [-9.584, -0.767, 22.577], [-6.791, 0.178, 22.577], [-13.074, -4.545, 22.577], [-10.282, -3.6, 22.577], [-7.489, -2.656, 22.577], [-13.772, -7.379, 22.577], [-10.98, -6.434, 22.577], [-8.187, -5.49, 22.577], [-11.678, -9.268, 22.577], [-8.885, -8.323, 22.577], [-9.118, -2.341, 24.944], [-14.005, -1.396, 24.944], [-11.212, -0.452, 24.944], [-9.816, -5.175, 24.944], [-7.024, -4.23, 24.944], [-11.91, -3.286, 24.944], [-10.514, -8.008, 24.944], [-7.722, -7.064, 24.944], [-12.608, -6.119, 24.944], [-8.42, -9.898, 24.944], [-13.307, -8.953, 24.944]]}, "work_of_adhesion_is_capped": "The calculated work to part is larger than the metal's own work of cohesion, so the work of adhesion is the latter. The work to part is the interface's, and a margin of under about 0.1 J/m² doesn't settle which would break first.", "notes_on_the_results": {"warnings": ["The first layer has been pulled out of shape. For 2 of its 11 Au, the nearest atom of the film's other layers is 3.86 Å away, against 2.88 Å as it was laid. Parting the film just behind that layer wasn't calculated.", "In every placing that PET-MAD tried, some atom left its layer, so this interface is not abrupt."]}, "run_times": ["search of a film's placings with PET-MAD (116 atoms): 75 s on 16 vCPUs (Intel Xeon).", "r²SCAN+rVV10 relaxation of a slab, 5 runs (44 to 116 atoms): 225 to 1,291 s each on 16 vCPUs (AMD EPYC, Intel Xeon)."]}